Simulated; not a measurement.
{"formula": "CuTi4S8", "space_group": "F-43m", "property": "electron–phonon coupling and superconductivity", "method": {"name": "Harmonic phonons and their coupling to the electrons by linear response in r²SCAN, without spin–orbit coupling, and then the isotropic Eliashberg equations, with an assumed μ* of 0.13, the conventional value (arXiv:cond-mat/9604124), which we take at the phonons' root mean square energy", "program": "dft", "known_error": "In our tests on 39 superconductors it gave 0.3 to 5.5 times the measured transition temperature, and typically 1.3 times, on 20 its λ was typically 1.5 times the value inferred from experiment, and a few metals that hardly superconduct, or don't, got transitions of up to 12 K."}, "notes": ["The mesh of phonons stands for a supercell 14 Å wide. The electrons' smearing of 0.4 eV, with which the phonons were calculated, can hide a weak charge-density wave. For the sums over the Fermi surface, the phonons and their coupling were interpolated onto a much denser mesh.", "Our own script gets the gap at 0 K, which is Δ and not 2Δ, from the isotropic transition by Mitrović's fit, the coherence length from that gap, and the penetration depth from λ and the plasma energy, as means over directions for a crystal without defects."], "structure": {"cell": {"a": 9.918}, "sites": [["Cu", "4a", 0, 0, 0], ["Ti", "16e", 0.3785, 0.3785, 0.3785], ["S", "16e", 0.1302, 0.1302, 0.1302], ["S", "16e", 0.6216, 0.6216, 0.6216]], "relaxed_in": "r²SCAN", "starting_structure": "a calculated one from the Alexandria database"}, "values": {"electron_phonon_coupling_lambda": 0.5, "lambda_by_the_element_that_moves": {"Cu": 0.04, "Ti": 0.18, "S": 0.27}, "three_lowest_branches_share_of_lambda_percent": 12, "most_strongly_coupled_share_of_the_zone_that_gives_half_of_lambda_percent": 44, "superconducting_temperature_K": 1.5, "superconducting_temperature_at_other_mu_star_K": {"0.10": 2.6, "0.16": 0.75}, "superconducting_temperature_anisotropic_K": 2.0, "superconducting_temperature_by_mcmillans_formula_K": 1.7, "superconducting_temperature_by_allen_and_dynes_formula_K": 1.8, "superconducting_gap_meV": 0.23, "gap_spread_percent": 110, "london_penetration_depth_nm": 120, "coherence_length_nm": 160, "sommerfeld_coefficient_with_phonon_enhancement_mJ_per_K2_per_mol_of_formula_units": 20, "states_of_both_spins_at_fermi_level_per_eV_per_atom": 0.44, "plasma_energy_eV": 2.1, "root_mean_square_fermi_speed_1e6_m_per_s": 0.27, "coupling_weighted_logarithmic_mean_phonon_energy_meV": 21, "coupling_weighted_root_mean_square_phonon_energy_meV": 25, "lambda_times_mean_square_phonon_energy_meV2": 320, "phonon_energy_below_which_half_of_lambda_lies_meV": 26, "highest_phonon_energy_meV": 50}, "ground_state": {"method": "r²SCAN", "program": "dft", "energy_above_hull_meV_per_atom": 0, "magnetic_order": "none"}, "notes_on_the_results": {"notes": ["The anisotropic transition temperature is from equations that let the gap vary over the Fermi surface, and follow the density of states away from the Fermi level. At a quarter of that temperature, the middle 90% of the states at the Fermi level have gaps of 0.09 to 0.37 meV, a spread of 106% of their mean.", "With an eighth of the points on the mesh for the Fermi surface, λ comes out within 1%, and the transition within 0.1 K. The full mesh's density of states is within 3% of the converged one. The phonons' own mesh wasn't refined."]}, "run_times": {"this_property": ["r²SCAN single point, 2 runs (13 atoms): 13 s (4×4×4 k-mesh) and 22 s (7×7×7 k-mesh) on 4 vCPUs (Intel Xeon).", "r²SCAN relaxation (13 atoms, 6×6×6 k-mesh, 2 steps): 12 s on 16 vCPUs (Intel Xeon).", "r²SCAN DFPT electron–phonon coupling with its ground state, Boltzmann resistivity and Eliashberg equations (13 atoms, 4×4×4 k-mesh, 2×2×2 q-mesh, 12×12×12 fine k- and q-mesh): 45 min on 16 vCPUs (Intel Xeon).", "Together these used 12 vCPU-hours."]}}